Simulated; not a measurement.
{"formula": "Ca4Al6O12S", "space_group": "I-43m", "property": "Seebeck coefficient against doping and temperature", "of": {"carriers": "holes"}, "method": {"name": "Boltzmann equation at a constant relaxation time, on r²SCAN's bands with spin–orbit coupling", "program": "The DFT code and BoltzTraP2 26.3.1"}, "notes": ["BoltzTraP2 interpolated the bands from 26 k-points that symmetry leaves distinct, and misses further points near the edges by about 1 meV.", "Each mass is that of one parabolic band with as many holes and the same conductivity or Seebeck coefficient.", "While one sign of carrier conducts, the coefficient depends on how the relaxation time changes with energy, and not on its length. The second set of values has scattering in proportion to the density of states, which in doped crystals missed measurements by more, nearly always falling short, and sometimes had the wrong sign.", "Doping only moves the Fermi level in the static crystal's bands, which is crude at 10²¹ per cm³. Phonon drag and polarons are left out, and whether the crystal can be so doped or so heated isn't calculated.", "The remaining notes are on the crystal's structure and ground state.", "The gap in r²SCAN is typically 20 to 30% too narrow, by our tests."], "caution": "Some of these results are doubtful; see the notes after them.", "values": {"net_doping_per_cm3": [1e+18, 1e+19, 1e+20, 1e+21], "seebeck_coefficient_microvolt_per_K": {"300 K": [806, 608, 409, 206], "600 K": [825, 626, 428, 225], "900 K": [830, 632, 434, 231]}, "seebeck_coefficient_with_scattering_by_density_of_states_microvolt_per_K": {"300 K": [837, 638, 440, 242], "600 K": [854, 655, 457, 255], "900 K": [857, 659, 461, 259]}, "conductivity_over_relaxation_time_1e18_per_ohm_m_s": {"300 K": [9e-05, 0.0009, 0.0089, 0.081], "600 K": [4.4e-05, 0.00044, 0.0044, 0.041], "900 K": [3e-05, 0.0003, 0.0029, 0.028]}, "fermi_level_below_the_valence_band_top_eV": {"300 K": [-0.22, -0.16, -0.1, -0.04], "600 K": [-0.47, -0.35, -0.23, -0.11], "900 K": [-0.72, -0.54, -0.36, -0.18]}, "conductivity_mass_in_electron_masses": {"300 K": [310, 310, 320, 350], "600 K": [630, 630, 640, 690], "900 K": [950, 960, 960, 1000]}, "seebeck_mass_in_electron_masses": {"300 K": [11, 11, 11, 10], "600 K": [6.5, 6.5, 6.5, 5.9], "900 K": [4.5, 4.5, 4.5, 4.2]}, "highest_power_factor_over_relaxation_time_1e10_W_per_m_K2_s": {"300 K": 0.34, "600 K": 0.21, "900 K": 0.15}, "doping_at_that_power_factor_per_cm3": {"300 K": 1e+21, "600 K": 1e+21, "900 K": 1e+21}, "seebeck_coefficient_at_that_power_factor_microvolt_per_K": {"300 K": 206, "600 K": 225, "900 K": 231}, "gap_of_these_bands_eV": 4.23}, "structure": {"cell": {"a": 9.023}, "sites": [["Ca", "8c", 0.1777, 0.1777, 0.1777], ["Al", "12d", 0.25, 0.5, 0], ["O", "24g", 0.1461, 0.1461, 0.4253], ["S", "2a", 0, 0, 0]], "relaxed_in": "r²SCAN", "starting_structure": "a calculated one from the Materials Project"}, "ground_state": {"method": "r²SCAN", "program": "dft", "energy_above_hull_meV_per_atom": 11, "magnetic_order": "none"}, "notes_on_the_results": {"notes": ["The holes are so heavy that they may hop rather than move in bands, which the calculation assumes.", "The bands have a gap of 4.23 eV, against a gap of 4.25 eV without spin–orbit coupling.", "Within 0.3 eV of their top, the valence bands have maxima at Γ (one valley, shared by 2 bands) and at Γ (one valley, 0.06 eV lower).", "The highest power factor is sought among the dopings of 10¹⁷ to 10²¹ per cm³ that give the coefficient the carriers' own sign, and leave the Fermi level within 0.5 eV of the gap. At 300, 600 and 900 K it is still rising at one of those limits."], "on_the_method": {"known_error": "In our only tests with gaps over 1 eV in r²SCAN, on three oxides and TiCoSb, whose gaps reach 2.2 eV, it fell short of all 14 measured coefficients, typically by a third."}}, "run_times": {"this_property": ["r²SCAN+SOC single point with band energies, 3 runs (23 atoms, 3×3×3 k-mesh): from 16 s (bands at 10 k-points) to 29 s (bands at 28 k-points) on 16 vCPUs (AMD EPYC), summing to 61 s.", "BoltzTraP2, band interpolation and Boltzmann transport (23 atoms, 22 bands, 26 irreducible k-points): 6 s on 4 vCPUs (AMD EPYC).", "BoltzTraP2, band interpolation and search for valleys (23 atoms, 22 bands, 26 irreducible k-points): 2 s on 4 vCPUs (AMD EPYC).", "Together these used 17 vCPU-minutes."]}}